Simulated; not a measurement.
{"series": "Hf(N(CH3)2)4*, on the clean faces of conductors", "what_changes": "the face", "about": "These values are gathered from the members' own records, and the series may have further members that aren't given here. A pair of members is compared in the methods that have both. The methods disagree on it if two put it in opposite orders, each by more than any stated margin, and it's otherwise too close to tell if one is within that margin. Signs are counted likewise. A percentage is null where the mean size is within the margin. Agreement between methods doesn't show that they're right.", "quantities": [{"quantity": "the energy of Hf(N(CH3)2)4(g) → Hf(N(CH3)2)4*, in eV", "methods_and_checks": ["Plane-wave PAW DFT. rev-vdW-DF2 made the structures and vibrations, from starts that learned potentials proposed, and r²SCAN+rVV10, optB88-vdW and RPBE are single points on those structures. optB88-vdW is close kin to rev-vdW-DF2, so their agreement shows little, and RPBE has no dispersion, so it binds large fragments too weakly. A star marks what is adsorbed. Each fragment is alone in its cell on a clean face, where a film that grows is crowded and rough. Energies are electronic, with no zero-point energy unless they say so. Against 9 binding energies of H, O and small molecules on Ru, Rh and Ir, derived from measurements, the mean absolute error was 0.33 eV (29% of the mean size) in rev-vdW-DF2, 0.49 (43%) in r²SCAN+rVV10, 0.33 (29%) in optB88-vdW and 0.29 (25%) in RPBE. In rev-vdW-DF2, all of them were too strong. RPBE's error is mostly that of NH₃ and two alkanes, which it binds too weakly or not at all. In rev-vdW-DF2, 7 differences between them of over 0.2 eV (0.61 on average) were 25% off, and 100% had the right sign. So rev-vdW-DF2 missed our pass mark (0.2 eV and 25%, with differences under 50% off and 85% right in sign). Trends between faces are barely tested. No measured case had a halogen, a precursor or a large ligand, or was on Mo or a compound. In all 26 whole reactions that were checked against tabulated enthalpies (of metal halides, carbonyls and RuO₄), all four methods put the way from the gaseous precursor to the film too far uphill, by a mean 1.6 to 1.9 eV a molecule (47% to 57% of the mean size). Their spread doesn't show this error, and how it's shared among the steps is unknown."], "members": [{"member": "HfN(100)", "rev-vdW-DF2": -3.17, "r²SCAN+rVV10": -3.81, "optB88-vdW": -3.47, "RPBE": -0.12}, {"member": "HfSi(210)", "rev-vdW-DF2": -2.79, "r²SCAN+rVV10": -3.09, "optB88-vdW": -2.88, "RPBE": 0.2}], "agreement": {"margin": 0.05, "all methods but RPBE": {"on_each_member's_sign": {"agree": 2, "disagree": 0}, "on_each_pair's_order": {"agree": 1, "disagree": 0}}, "all methods": {"on_each_member's_sign": {"agree": 1, "disagree": 1}, "on_each_pair's_order": {"agree": 1, "disagree": 0}}, "r²SCAN+rVV10 against rev-vdW-DF2": {"on_each_member's_sign": {"agree": 2, "disagree": 0}, "on_each_pair's_order": {"agree": 1, "disagree": 0}, "mean_difference": -0.47, "mean_absolute_difference_as_percent_of_the_mean_size": 15.8, "mean_absolute_difference_in_changes_between_members_as_percent_of_their_mean_size": 89.5}, "optB88-vdW against rev-vdW-DF2": {"on_each_member's_sign": {"agree": 2, "disagree": 0}, "on_each_pair's_order": {"agree": 1, "disagree": 0}, "mean_difference": -0.195, "mean_absolute_difference_as_percent_of_the_mean_size": 6.5, "mean_absolute_difference_in_changes_between_members_as_percent_of_their_mean_size": 55.3}, "RPBE against rev-vdW-DF2": {"on_each_member's_sign": {"agree": 1, "disagree": 1}, "on_each_pair's_order": {"agree": 1, "disagree": 0}, "mean_difference": 3.02, "mean_absolute_difference_as_percent_of_the_mean_size": 101.3, "mean_absolute_difference_in_changes_between_members_as_percent_of_their_mean_size": 15.8}}}]}